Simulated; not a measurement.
{"formula": "C16H18N4S2", "space_group": "P2_1/c", "property": "effective masses", "method": {"name": "r²SCAN+rVV10 without spin–orbit coupling or phonons, as the bare bands' conductivity masses, averaged over each edge's carriers at 300 K", "program": "The DFT code and BoltzTraP2 26.3.1"}, "notes": ["A carrier's mass is the harmonic mean over directions.", "The distance to the next band is the least at one k-point, among the states within 0.1 eV of the edge.", "A density-of-states mass gives the effective density of states at 300 K, and can lie under the conductivity mass where a band isn't parabolic.", "Values are capped at 50 mₑ. A heavier mass is only rough, and the interpolation's noise can make it far too light.", "Coordinates of k are in the reciprocal axes of the conventional cell.", "The remaining notes are on the crystal's structure and ground state.", "In a crystal of molecules, the gap in r²SCAN+rVV10 was typically 35 to 45% narrower than by G₀W₀ in our tests."], "structure": {"cell": {"a": 10.444, "b": 5.965, "c": 13.055, "beta": 104.67}, "sites": [["C", "4e", 0.0431, 0.1954, 0.092], ["C", "4e", 0.0762, 0.0827, 0.1884], ["C", "4e", 0.1411, 0.1882, 0.5601], ["C", "4e", 0.2061, 0.0945, 0.2487], ["C", "4e", 0.2694, 0.1856, 0.6257], ["C", "4e", 0.3743, 0.6904, 0.1373], ["C", "4e", 0.3758, 0.051, 0.5964], ["C", "4e", 0.4428, 0.5685, 0.5097], ["H", "4e", 0.003, -0.012, 0.2162], ["H", "4e", 0.0575, 0.6897, 0.4571], ["H", "4e", 0.1199, 0.1011, 0.4847], ["H", "4e", 0.2362, 0.0085, 0.3245], ["H", "4e", 0.2756, 0.7373, 0.6083], ["H", "4e", 0.3596, 0.0463, 0.5104], ["H", "4e", 0.4004, 0.691, 0.2237], ["H", "4e", 0.4383, 0.1594, 0.8476], ["H", "4e", 0.4727, 0.1253, 0.631], ["N", "4e", 0.3012, 0.2078, 0.2189], ["N", "4e", 0.4678, 0.6691, 0.6029], ["S", "4e", 0.2985, 0.5851, 0.4185]], "relaxed_in": "r²SCAN+rVV10", "starting_structure": "a measured one from the Crystallography Open Database"}, "values": {"electron_mass_mₑ": 11, "electron_masses_by_direction_mₑ": {"along b": 4.3, "at 4° from [101]": 28, "at 17° from [10−1]": "over 50"}, "electron_density_of_states_mass_mₑ": 9.1, "effective_density_of_conduction_states_at_300_K_per_cm3": 6.9e+20, "conduction_bottom_at": "zone-boundary point k = (0.5, 0, 0)", "distance_to_the_next_conduction_band_eV": 0.0, "hole_mass_mₑ": "over 50", "hole_masses_by_direction_mₑ": {"along b": "over 50", "along c": "over 50", "normal to the bc plane": "over 50"}, "hole_density_of_states_mass_mₑ": 23, "effective_density_of_valence_states_at_300_K_per_cm3": 2.8e+21, "valence_top_at": "zone-boundary point k = (0, 0.5, 0)", "distance_to_the_next_valence_band_eV": 0.0}, "ground_state": {"method": "r²SCAN+rVV10", "program": "dft", "energy_above_hull_meV_per_atom": 184, "magnetic_order": "none"}, "notes_on_the_results": {"notes": ["Electrons, whose edge lies at the zone-boundary point k = (0.5, 0, 0): 4.33 mₑ along b, 27.7 at 4° from [101] and 63 at 17° from [10−1], with a harmonic mean of 10.6. Their density-of-states mass, with all bands and valleys, is 9.07 mₑ. At the edge's own wavevector, the next band lies 0.05 eV higher. Among the states within 0.1 eV of the edge, that vertical distance falls to zero.", "Holes, whose edge lies at the zone-boundary point k = (0, 0.5, 0): 56 mₑ along b, 140 along c and 730 normal to the bc plane, with a harmonic mean of 110. Their density-of-states mass, with all bands and valleys, is 23.5 mₑ. Two bands meet at the edge, to within 5 meV.", "The remaining notes are on the crystal's structure and ground state.", "Its volume ends 6% smaller than in the measured structure from which it began. The calculation leaves out thermal and zero-point expansion."], "on_the_method": {"known_error": "We have no test on crystals of molecules or on bands as narrow as its electrons' and holes', whose masses depend strongly on the functional, and whose real carriers often hop as small polarons."}}, "run_times": {"this_property": ["r²SCAN+rVV10 single point with band energies, 5 runs (80 atoms, 12 k-points): from 20 s (bands at 1 k-point) to 3.4 min (bands at 320 k-points) on 16 vCPUs, summing to 5.8 min.", "BoltzTraP2, band interpolation and Boltzmann transport (80 atoms, 6 bands, 121 irreducible k-points): 2 s on 4 vCPUs (AMD EPYC).", "Together these used 93 vCPU-minutes."]}}